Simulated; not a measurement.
{"material": "amorphous C₄₀Si₂₅N₁₉H₁₆ at 2.214 g/cm³", "family": "covalent amorphous films", "design": {"base": "C", "second": "Si", "second_percent": 25, "third": "N", "third_percent": 19, "fourth": "H", "fourth_percent": 16, "packing": 79}, "nominal_atomic_percent": {"C": 40.0, "H": 16.0, "N": 19.0, "Si": 25.0}, "method": "One cell of this glass, which learned potentials quenched from the melt and DFT then relaxed. One cell's values scatter about the glass's. Springs hindered gas molecules from forming while it was hot, and where there is Si they also hinder any O from bonding to C or H. The density is an input. So fast a quench leaves far more dangling bonds than a real film has, and the composition may really crystallise or unmix. VASP then calculated the cells in r²SCAN+rVV10 at one k-point, without spin. A cell counts as relaxed if no force is over 0.15 eV/Å. A learned potential proposes how the ions follow a strain or a field, and directions in which it slides are pinned. That can leave one cell's modulus a fifth too high. The moduli are Voigt's averages, an upper bound. Neighbours are counted within 0.4 Å of the sum of their covalent radii but not across four-membered rings, and their means are over the atoms other than hydrogen. The mean bond length averages each kind of bond's median, and leaves out bonds to hydrogen. The formation energy is from the elements' crystals and molecules, whose runs had their own cutoff and k-meshes, with no correction. The electrons' responses are plain r²SCAN's. The spectrum is of independent electrons on a finer mesh, with the empty bands raised by HSE06's shift. The index is at 633 nm, from ε∞ in a finite field, with that spectrum's dispersion. A defect's absorption can pull a cell's index below √ε∞.", "check_against_measurements": {"summary": "Against measurements on deposited films, at their measured densities, this method's mean error, and its root-mean-square error in a change, were: Young's modulus 15% high and 31% (9 cases, and 4 with no value); index 31% high and 76% (10 cases, and 7 with no value); dielectric constant κ 4% low and 23% (13 cases, and 1 with no value). Over amorphous materials of all sorts, they were 1% high and 2% for 50 bond lengths, and 1% high and 13% for 53 coordination numbers. The index did no better than predicting no change. No formation energy or thermal conductivity was compared.", "properties": {"Young's modulus": {"bar": "missed, with an error in a change of 31%, against a bar of 22% and 143% for predicting no change", "least_change_taken_as_resolved": "37%"}, "dielectric constant κ": {"bar": "missed, with an error in a change of 23%, against a bar of 15% and 40% for predicting no change", "least_change_taken_as_resolved": "27%"}, "mean bond length": {"bar": "missed, with an error in a change of 2.7% among films, against a bar of 2% and 22% for predicting no change", "least_change_taken_as_resolved": "4%"}, "mean coordination number": {"bar": "missed, with an error in a change of 13% (15% among films), against a bar of 10% and 69% for predicting no change", "least_change_taken_as_resolved": "17%"}}, "failed": {"refractive index": "an error in a change of 76%, against a bar of 3.5% and 18% for predicting no change"}}, "atoms_in_the_cell": {"C": 46, "H": 18, "N": 22, "Si": 29}, "density_g_per_cm3": 2.214, "youngs_modulus_gpa": 134.683, "mean_coordination": 3.361, "mean_bond_length_angstrom": 1.704, "formation_energy_ev_per_atom": -0.097, "pressure_gpa": -2.466, "bulk_modulus_gpa": 79.959, "shear_modulus_gpa": 55.231, "hse06_gap_between_levels_at_gamma_ev": 0.467, "failures": ["It gave no response to a field. Its gap in r²SCAN is under 0.25 eV, which is too narrow for a finite field."], "structure_from_the_learned_potential": {"cubic_cell_side_angstrom": 10.829, "positions_angstrom": {"C": [[5.715, 0.378, 0.593], [10.721, 10.082, 10.356], [4.857, 6.558, 5.959], [1.164, 2.728, 1.693], [7.355, 5.97, 6.504], [3.114, 5.279, 8.006], [1.823, 5.246, 8.772], [9.219, 8.51, 2.283], [0.175, 3.521, 2.159], [7.01, 0.926, 6.331], [5.828, 5.786, 6.658], [6.002, 9.721, 8.637], [7.153, 3.258, 4.982], [8.75, 2.459, 6.81], [2.566, 1.807, 7.509], [6.883, 6.959, 0.784], [1.681, 3.259, 4.987], [8.596, 1.418, 1.534], [9.013, 5.45, 0.936], [0.467, 1.082, 8.14], [2.742, 1.115, 8.696], [7.589, 2.327, 5.967], [7.574, 0.65, 7.698], [9.532, 8.356, 0.966], [7.22, 10.599, 8.686], [0.69, 2.538, 5.955], [9.951, 0.736, 8.366], [4.25, 4.572, 8.258], [3.97, 0.97, 9.474], [1.467, 0.622, 9.083], [8.284, 2.292, 2.532], [7.359, 8.884, 4.627], [5.477, 4.789, 7.589], [5.081, 7.69, 5.072], [1.198, 1.827, 7.135], [1.169, 10.664, 10.164], [5.448, 1.287, 3.442], [3.237, 6.919, 1.755], [9.614, 10.364, 9.349], [9.712, 4.537, 4.755], [2.82, 2.489, 4.226], [6.263, 8.276, 4.898], [3.458, 5.596, 1.905], [8.842, 1.352, 7.715], [8.179, 10.501, 9.814], [10.716, 9.114, 0.535]], "H": [[5.474, 9.838, 7.684], [9.786, 9.328, 2.736], [4.791, 1.512, 8.971], [6.292, 4.157, 7.91], [1.941, 5.741, 9.748], [3.451, 3.294, 3.84], [7.543, 7.014, 6.238], [7.884, 4.816, 9.04], [8.965, 4.532, 0.336], [1.731, 3.049, 0.824], [9.644, 1.308, 1.244], [4.261, 3.841, 9.061], [6.307, 8.677, 8.751], [2.618, 4.998, 2.279], [5.938, 0.79, 6.176], [3.611, 8.603, 7.899], [3.34, 2.371, 7.001], [1.503, 4.221, 8.99]], "N": [[1.098, 8.924, 1.272], [9.995, 5.098, 7.524], [2.996, 8.123, 7.267], [3.12, 0.545, 1.593], [8.666, 7.24, 9.063], [4.779, 9.199, 2.577], [9.995, 7.562, 4.779], [7.728, 6.137, 3.611], [8.93, 9.171, 6.794], [1.379, 6.578, 6.161], [5.903, 7.715, 0.466], [4.09, 3.131, 0.774], [3.711, 9.184, 10.814], [1.053, 0.428, 3.714], [0.561, 6.349, 2.854], [9.533, 10.672, 4.876], [2.291, 8.506, 3.766], [3.527, 10.408, 4.79], [1.583, 4.485, 4.641], [0.911, 9.547, 5.924], [6.265, 4.215, 2.31], [0.192, 7.829, 8.044]], "Si": [[10.6, 5.254, 1.811], [0.356, 5.863, 4.65], [9.492, 8.637, 8.323], [6.639, 2.68, 3.328], [3.985, 8.837, 4.061], [7.925, 4.986, 4.967], [8.575, 7.062, 10.814], [4.453, 8.162, 1.186], [4.868, 10.233, 10.024], [2.318, 10.022, 0.585], [9.748, 3.064, 3.476], [10.122, 9.107, 5.533], [4.09, 1.181, 4.573], [0.506, 6.109, 7.746], [10.049, 3.695, 6.374], [8.438, 5.761, 8.056], [5.017, 0.035, 2.248], [8.567, 7.647, 3.786], [8.058, 10.282, 5.682], [1.843, 9.989, 4.553], [7.52, 0.434, 0.422], [4.198, 1.559, 0.39], [1.387, 8.274, 6.904], [1.644, 7.647, 2.41], [3.182, 6.489, 6.687], [2.021, 1.48, 2.722], [7.355, 5.59, 2.029], [4.76, 4.344, 1.566], [10.561, 1.216, 4.609]]}}, "structure_relaxed_by_dft": {"cubic_cell_side_angstrom": 10.829, "positions_angstrom": {"C": [[5.702, 0.393, 0.579], [10.717, 10.104, 10.344], [4.864, 6.524, 5.98], [1.16, 2.758, 1.705], [7.35, 5.956, 6.517], [3.124, 5.287, 8.059], [1.812, 5.213, 8.79], [9.24, 8.488, 2.269], [0.175, 3.554, 2.165], [7.002, 0.936, 6.354], [5.837, 5.764, 6.687], [6.012, 9.686, 8.641], [7.106, 3.266, 4.98], [8.731, 2.482, 6.806], [2.569, 1.855, 7.51], [6.891, 6.971, 0.761], [1.687, 3.253, 4.981], [8.616, 1.35, 1.612], [8.998, 5.416, 0.919], [0.459, 1.096, 8.112], [2.752, 1.153, 8.677], [7.582, 2.333, 5.97], [7.547, 0.681, 7.742], [9.563, 8.341, 0.961], [7.211, 10.598, 8.698], [0.673, 2.509, 5.916], [9.919, 0.756, 8.371], [4.264, 4.552, 8.293], [3.973, 0.984, 9.458], [1.456, 0.651, 9.064], [8.281, 2.296, 2.536], [7.349, 8.902, 4.62], [5.491, 4.761, 7.633], [5.094, 7.652, 5.059], [1.172, 1.831, 7.13], [1.174, 10.686, 10.135], [5.454, 1.266, 3.437], [3.212, 6.915, 1.733], [9.603, 10.377, 9.342], [9.706, 4.566, 4.751], [2.827, 2.479, 4.223], [6.235, 8.307, 4.905], [3.448, 5.607, 1.937], [8.83, 1.378, 7.757], [8.174, 10.531, 9.833], [10.718, 9.152, 0.533]], "H": [[5.487, 9.788, 7.68], [9.785, 9.319, 2.743], [4.82, 1.506, 8.972], [6.297, 4.099, 7.928], [1.852, 5.669, 9.808], [3.466, 3.285, 3.838], [7.555, 7.004, 6.256], [7.887, 4.784, 9.05], [8.964, 4.504, 0.304], [1.758, 3.105, 0.861], [9.675, 1.206, 1.35], [4.253, 3.783, 9.066], [6.316, 8.64, 8.769], [2.618, 5.019, 2.366], [5.919, 0.816, 6.217], [3.654, 8.7, 7.762], [3.33, 2.434, 7.001], [1.47, 4.179, 8.948]], "N": [[1.105, 8.946, 1.27], [10.003, 5.094, 7.516], [3.004, 8.151, 7.227], [3.11, 0.558, 1.577], [8.684, 7.218, 9.046], [4.767, 9.187, 2.564], [9.982, 7.562, 4.76], [7.712, 6.131, 3.6], [8.921, 9.172, 6.774], [1.392, 6.567, 6.168], [5.913, 7.72, 0.484], [4.045, 3.155, 0.759], [3.703, 9.185, 10.802], [1.043, 0.419, 3.694], [0.565, 6.358, 2.851], [9.52, 10.687, 4.87], [2.297, 8.514, 3.747], [3.525, 10.394, 4.799], [1.581, 4.479, 4.621], [0.902, 9.537, 5.901], [6.255, 4.206, 2.28], [0.195, 7.83, 8.027]], "Si": [[10.663, 5.293, 1.709], [0.355, 5.857, 4.647], [9.492, 8.638, 8.298], [6.63, 2.672, 3.324], [4.002, 8.813, 4.076], [7.904, 4.98, 4.966], [8.619, 7.042, 10.786], [4.434, 8.17, 1.181], [4.868, 10.239, 10.01], [2.327, 10.044, 0.573], [9.737, 3.088, 3.49], [10.113, 9.116, 5.514], [4.115, 1.169, 4.596], [0.519, 6.1, 7.752], [10.032, 3.697, 6.367], [8.436, 5.731, 8.056], [5.05, 0.015, 2.238], [8.542, 7.648, 3.776], [8.032, 10.289, 5.68], [1.845, 9.99, 4.545], [7.531, 0.468, 0.442], [4.2, 1.579, 0.379], [1.393, 8.268, 6.881], [1.625, 7.662, 2.408], [3.217, 6.484, 6.728], [2.019, 1.482, 2.718], [7.369, 5.549, 2.032], [4.73, 4.333, 1.587], [10.557, 1.22, 4.61]]}}, "run_times": ["melt and quenches on learned NEPs in LAMMPS, and an anneal on PET-MAD-S 1.6, 6 runs (113 to 115 atoms): 5,341 to 6,718 s each on 4 vCPUs (AMD EPYC).", "r²SCAN+rVV10 relaxation in VASP, 6 runs (113 to 115 atoms): 482 to 1,259 s each on 16 vCPUs (AMD EPYC, Intel Xeon).", "r²SCAN response to a field in VASP, with no result, 3 runs: 81 to 86 s each on 16 vCPUs (AMD EPYC).", "r²SCAN+rVV10 elastic constants in VASP, 6 runs (113 to 115 atoms): 1,056 to 1,531 s each on 16 vCPUs (AMD EPYC, Intel Xeon).", "HSE06 levels in VASP, 4 runs (113 to 115 atoms): 101 to 910 s each on 16 vCPUs (AMD EPYC).", "r²SCAN optical spectrum in VASP, 4 runs (113 to 115 atoms): 612 to 961 s each on 16 vCPUs (AMD EPYC).", "r²SCAN response to a field in VASP (113 atoms): 2,004 s on 16 vCPUs (AMD EPYC).", "r²SCAN+rVV10 force constants in VASP (113 atoms): 845 s on 16 vCPUs (AMD EPYC)."]}